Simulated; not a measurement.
{"material": "amorphous SiO₂/largely crystalline HfO₂ with an oxide layer of 50% Dy and 50% Zr, at 10.9×10¹⁴ cations/cm²", "family": "thinner and thicker dipole layers between amorphous silica and largely crystalline hafnia", "design": {"dopant": "Dy", "codopant": "Zr", "share": 50, "cations": 12}, "added_cations_1e14_per_cm2": {"Dy": 5.44, "Zr": 5.44}, "method": "Learned potentials made this structure. NEP89 quenched the two films, and PET-MAD relaxed them, and then, with every mass set to 25 u, melted the middle of the stack at 5000 K, held it at 3200 K for 4.5 ps, cooled it to 1400 K in 9 ps and then to 100 K, and relaxed it. r²SCAN in our DFT code at 500 eV (PAW, Γ point, dipole correction) then relaxed it for up to 12 steps, towards 0.12 eV/Å. Atoms tagged 0 stayed where the potentials put them, and those tagged 2 moved as one body. The undoped stacks' and crystalline oxides' values were calculated beforehand in our DFT code, with the same PAW files. A threshold shift is the vacuum step of a blank, which is the same stack with a layer of HfO₂, less this stack's. The learned potential is poor for open 4f shells, so it melted Y in place of Dy, and only the DFT relaxation tells the two apart. There Dy is trivalent, with its 4f electrons held in the core, so their levels are left out of the gap. The blank's layer has as many cations as this one. What HSE06 adds to the blank is taken from a blank with eight. No cell was tested for whether bonds still join the silica to the hafnia.", "check_against_measurements": "At this dose the method failed its check. With La, Al and Y, mean shifts from the blank were 0.37 V off, where predicting no shift gives 0.29, though the three came out in the measured order. From the stack with no layer, which wasn't the check's zero, they were 0.20 V off. The measured values were interpolated or scaled from other doses, and the other elements and quantities are unchecked at this one. Measured with Dy alone, in other stacks: about −0.25 V from a 1 nm cap, of which an unknown share reached the interface (Van Elshocht et al., Journal of Vacuum Science and Technology B 27, 209, 2009). No measured shift was compared for Zr.", "limits": "There is no silicon channel, gate metal or fixed charge, and the layer was put at the interface by hand. The potentials have no explicit long-range electrostatics. PET-MAD's energies favour large dipoles more than r²SCAN's do, so it probably exaggerates differences between layers. The slab's free faces can set its gap. The melt's height is fixed by an assumed volume for each oxide, which the added thickness mostly repeats.", "note": "This is one small glass. Its step scatters from glass to glass by 0.6 to 1.2 V, depending on the layer, so only the mean of many is a prediction. A state's shares are as our DFT code divides it among the atoms, and another division would give other shares.", "caution": "Some of these results are doubtful; see the notes after them.", "zero_of_the_shifts": "The blank only adds HfO₂ to HfO₂, which should shift nothing, yet its vacuum step lies 0.41 ± 0.05 V from that of the stack with no layer, for an unknown cause. So the zero of these shifts is unsure by about that much, and those from the blank were mostly more negative than the measured ones. This layer's mean shift is negative from the blank and positive from the stack with no layer, so the calculation doesn't show which way it moves a threshold.", "threshold_shift_of_all_cells_V": {"mean": -0.297, "standard_error": 0.068, "cells": 128, "mean_from_the_stack_with_no_layer": 0.113}, "r2SCAN": {"vacuum_step_hafnia_less_silica_eV": -0.93, "slab_gap_eV": 4.336, "highest_filled_state_shares": {"Si": 0.0, "O": 0.95, "Hf": 0.02, "Zr": 0.01, "Dy": 0.02}, "lowest_empty_state_shares": {"Si": 0.0, "O": 0.39, "Hf": 0.21, "Zr": 0.39, "Dy": 0.01}, "threshold_shift_V": -0.333, "largest_force_left_eV_per_angstrom": 0.207, "dopants": {"Dy": {"effective_coordination_number": 4.87, "oxygen_bond_angstrom": 2.23, "share_of_its_oxygens_on_Si": 0.38, "share_of_its_oxygens_on_Hf": 0.43}, "Zr": {"effective_coordination_number": 6.01, "oxygen_bond_angstrom": 2.113, "share_of_its_oxygens_on_Si": 0.18, "share_of_its_oxygens_on_Hf": 0.73}}, "Si_O_Si_bridges": 42, "oxygens_on_one_Si": 12, "O_O_bonds": 0}, "structure_from_the_learned_potentials": {"cell_angstrom": [10.5, 10.5, 31.0], "elements": "Si Si O O Si O Si O Si Si O O O O O O Si O O Si O O Si O O O O O Si O O O O Si O O Si Si O O Si O Si Si O O Si Si O O O O O O Si O O O O O O O Si O O Si O Si Si O O Si O O O Hf Hf O Hf Hf O Hf Hf O O O O O O Hf O O O O O O O O O Hf Hf O O O Hf Hf O O O Hf O O O O Hf O Hf O O Hf Hf O Hf Hf Hf Hf O O O O O Hf O Hf O O O O O Hf O O O Hf O O Zr O O O Dy O Zr O O O O O Dy Zr Dy O Zr O O O Dy Zr O Dy Dy O Zr O O O O", "tags": "101011110001111000100001101100000001100111100011101010011100011000010001112212221112122122111221222121121112122221211122121121211122221121211122111111111111111111111111111111111", "positions_angstrom": [[10.032, 5.012, 11.137], [3.743, 7.962, 6.415], [8.671, 4.491, 11.776], [6.683, 7.696, 8.31], [8.883, 0.452, 14.288], [1.342, 7.942, 9.684], [0.32, 10.409, 11.75], [2.7, 5.61, 9.474], [7.82, 4.75, 7.468], [2.595, 2.684, 7.744], [5.491, 1.182, 6.581], [6.719, 2.192, 18.125], [5.415, 4.278, 13.171], [4.066, 10.285, 13.465], [6.271, 9.665, 10.355], [7.615, 5.301, 8.986], [2.109, 6.927, 8.724], [10.08, 1.79, 8.581], [6.114, 6.955, 10.683], [6.416, 6.373, 9.194], [4.412, 10.348, 8.543], [3.906, 3.559, 8.064], [4.159, 0.345, 7.007], [9.246, 0.881, 15.882], [4.068, 8.674, 11.327], [9.396, 4.462, 7.305], [3.255, 5.568, 12.949], [4.281, 0.749, 10.975], [6.806, 7.455, 6.698], [1.114, 6.364, 7.592], [6.284, 1.548, 9.078], [2.072, 2.208, 9.181], [2.573, 7.153, 5.563], [4.028, 4.717, 9.184], [5.128, 5.672, 8.532], [0.165, 3.876, 10.125], [10.225, 7.985, 9.826], [6.64, 1.864, 7.512], [7.368, 5.939, 6.443], [1.62, 4.153, 14.68], [1.897, 4.538, 13.17], [0.66, 5.149, 12.342], [0.371, 4.109, 18.322], [9.496, 8.738, 6.77], [3.752, 9.564, 6.115], [1.523, 3.654, 7.071], [3.541, 10.113, 11.955], [0.533, 2.334, 9.762], [4.538, 4.24, 10.658], [0.493, 5.216, 5.375], [7.957, 1.739, 13.954], [6.892, 3.44, 7.235], [1.898, 10.097, 11.952], [9.544, 8.254, 8.331], [1.056, 6.641, 6.0], [7.87, 9.71, 14.604], [10.033, 9.224, 10.906], [0.241, 1.363, 11.034], [3.296, 7.754, 7.979], [2.926, 1.389, 6.854], [8.011, 1.134, 7.115], [3.192, 0.54, 19.738], [4.116, 4.287, 12.214], [10.473, 7.84, 5.818], [5.292, 7.533, 6.082], [9.605, 1.288, 7.087], [10.063, 10.273, 6.705], [5.337, 0.37, 9.766], [0.107, 3.94, 6.367], [7.954, 8.522, 6.228], [10.096, 2.412, 5.978], [5.695, 8.432, 11.284], [6.373, 7.416, 15.244], [0.583, 9.344, 21.887], [1.965, 4.05, 23.808], [8.684, 0.549, 25.19], [7.209, 1.316, 16.336], [4.683, 7.554, 23.614], [3.438, 0.551, 25.199], [6.098, 2.3, 24.089], [8.57, 2.279, 21.808], [1.914, 5.94, 20.338], [4.536, 0.45, 21.522], [9.935, 4.053, 23.604], [5.835, 0.352, 19.95], [9.934, 0.552, 23.608], [4.734, 2.304, 25.566], [8.533, 7.319, 19.601], [4.683, 0.554, 23.612], [0.851, 5.801, 24.09], [2.822, 4.131, 20.013], [3.305, 9.32, 21.666], [3.355, 5.863, 21.777], [9.932, 7.552, 23.605], [1.964, 7.553, 23.81], [5.544, 0.579, 15.685], [9.982, 2.303, 25.564], [7.542, 9.302, 25.614], [7.541, 5.797, 25.619], [10.281, 7.715, 17.94], [6.098, 9.301, 24.092], [6.028, 7.743, 19.946], [5.463, 3.904, 19.796], [2.291, 2.301, 25.625], [9.637, 7.586, 21.474], [9.702, 0.563, 21.454], [5.846, 5.771, 21.789], [2.292, 9.302, 25.624], [3.352, 2.256, 21.692], [3.436, 7.551, 25.201], [7.213, 0.551, 23.798], [4.684, 4.058, 23.614], [1.963, 0.551, 23.811], [3.097, 7.539, 19.921], [0.851, 2.3, 24.093], [5.844, 2.288, 21.91], [9.516, 4.08, 21.561], [0.576, 5.771, 21.886], [9.983, 9.297, 25.564], [8.687, 7.547, 25.191], [4.369, 4.087, 21.497], [7.54, 2.298, 25.613], [7.551, 9.34, 19.438], [7.078, 5.916, 20.091], [0.85, 9.3, 24.093], [4.602, 7.647, 21.448], [7.214, 4.051, 23.799], [8.78, 6.759, 16.948], [8.323, 5.38, 14.688], [0.606, 0.623, 19.905], [7.21, 7.549, 23.806], [3.436, 4.051, 25.2], [9.982, 5.798, 25.561], [8.686, 4.048, 25.189], [5.76, 9.31, 22.059], [8.511, 5.889, 21.702], [4.733, 5.802, 25.576], [1.694, 0.743, 16.091], [2.29, 5.802, 25.62], [5.374, 3.763, 17.7], [4.129, 4.606, 16.37], [8.558, 9.301, 21.35], [4.735, 9.303, 25.57], [6.096, 5.798, 24.097], [9.836, 6.515, 10.447], [10.056, 0.044, 13.225], [4.828, 0.32, 18.028], [3.96, 9.357, 17.246], [9.562, 3.819, 17.44], [1.326, 2.811, 17.98], [2.552, 2.748, 16.093], [0.233, 3.85, 19.936], [5.482, 9.212, 14.583], [8.074, 4.062, 20.059], [6.818, 10.146, 17.677], [1.355, 9.172, 18.089], [2.798, 3.313, 12.443], [0.912, 5.643, 18.266], [4.688, 6.053, 14.819], [1.916, 2.278, 20.297], [0.133, 0.551, 17.637], [0.184, 8.176, 15.956], [8.12, 4.917, 16.644], [6.685, 5.354, 18.029], [0.548, 7.597, 19.99], [0.63, 2.288, 21.923], [7.554, 3.811, 13.404], [1.903, 9.3, 20.167], [4.09, 2.174, 17.572], [2.251, 9.146, 15.942], [8.583, 7.621, 14.976], [6.776, 3.414, 15.978], [7.101, 2.267, 20.261], [6.223, 8.511, 12.794], [8.434, 0.779, 19.794], [3.811, 7.988, 14.84], [9.225, 9.363, 18.234]]}, "structure_after_r2SCAN": {"cell_angstrom": [10.5, 10.5, 31.0], "elements": "Si Si O O Si O Si O Si Si O O O O O O Si O O Si O O Si O O O O O Si O O O O Si O O Si Si O O Si O Si Si O O Si Si O O O O O O Si O O O O O O O Si O O Si O Si Si O O Si O O O Hf Hf O Hf Hf O Hf Hf O O O O O O Hf O O O O O O O O O Hf Hf O O O Hf Hf O O O Hf O O O O Hf O Hf O O Hf Hf O Hf Hf Hf Hf O O O O O Hf O Hf O O O O O Hf O O O Hf O O Zr O O O Dy O Zr O O O O O Dy Zr Dy O Zr O O O Dy Zr O Dy Dy O Zr O O O O", "tags": "101011110001111000100001101100000001100111100011101010011100011000010001112212221112122122111221222121121112122221211122121121211122221121211122111111111111111111111111111111111", "positions_angstrom": [[10.071, 5.054, 11.012], [3.743, 7.962, 6.415], [8.691, 4.486, 11.513], [6.683, 7.696, 8.31], [9.061, 0.603, 13.972], [1.368, 7.962, 9.674], [0.417, 10.446, 11.584], [2.709, 5.621, 9.471], [7.82, 4.75, 7.468], [2.595, 2.684, 7.744], [5.491, 1.182, 6.581], [6.835, 2.326, 17.617], [5.416, 4.322, 13.0], [3.937, 10.322, 13.475], [6.325, 9.649, 10.359], [7.615, 5.301, 8.986], [2.109, 6.927, 8.724], [10.08, 1.79, 8.581], [6.138, 6.934, 10.687], [6.416, 6.373, 9.194], [4.412, 10.348, 8.543], [3.906, 3.559, 8.064], [4.159, 0.345, 7.007], [9.492, 1.142, 15.472], [4.161, 8.676, 11.36], [9.396, 4.462, 7.305], [3.251, 5.674, 12.746], [4.37, 0.753, 10.987], [6.806, 7.455, 6.698], [1.114, 6.364, 7.592], [6.284, 1.548, 9.078], [2.072, 2.208, 9.181], [2.573, 7.153, 5.563], [4.028, 4.717, 9.184], [5.128, 5.672, 8.532], [0.249, 3.953, 9.999], [10.254, 8.022, 9.784], [6.64, 1.864, 7.512], [7.368, 5.939, 6.443], [1.549, 4.465, 14.671], [1.886, 4.753, 13.164], [0.661, 5.209, 12.237], [0.676, 4.294, 17.648], [9.496, 8.738, 6.77], [3.752, 9.564, 6.115], [1.523, 3.654, 7.071], [3.596, 10.118, 11.925], [0.543, 2.39, 9.723], [4.431, 4.119, 10.627], [0.493, 5.216, 5.375], [8.188, 1.862, 13.495], [6.892, 3.44, 7.235], [1.974, 10.085, 11.727], [9.544, 8.254, 8.331], [1.056, 6.641, 6.0], [7.931, 10.002, 14.395], [10.055, 9.312, 10.77], [0.283, 1.452, 11.014], [3.296, 7.754, 7.979], [2.926, 1.389, 6.854], [8.011, 1.134, 7.115], [3.498, 0.68, 19.092], [4.053, 4.315, 12.178], [10.473, 7.84, 5.818], [5.292, 7.533, 6.082], [9.605, 1.288, 7.087], [10.063, 10.273, 6.705], [5.377, 0.343, 9.757], [0.107, 3.94, 6.367], [7.954, 8.522, 6.228], [10.096, 2.412, 5.978], [5.781, 8.418, 11.326], [6.599, 7.764, 15.328], [0.871, 9.521, 21.256], [2.266, 4.239, 23.169], [8.986, 0.738, 24.551], [7.437, 1.5, 15.865], [4.984, 7.744, 22.976], [3.739, 0.74, 24.56], [6.4, 2.49, 23.45], [8.875, 2.459, 21.189], [2.211, 6.129, 19.682], [4.82, 0.625, 20.908], [10.237, 4.242, 22.965], [6.131, 0.533, 19.371], [10.236, 0.741, 22.969], [5.035, 2.494, 24.927], [8.814, 7.481, 19.004], [4.985, 0.744, 22.973], [1.153, 5.99, 23.451], [3.142, 4.334, 19.368], [3.584, 9.499, 21.042], [3.631, 6.065, 21.142], [10.234, 7.741, 22.966], [2.265, 7.742, 23.171], [5.678, 1.023, 15.252], [10.283, 2.493, 24.925], [7.843, 9.491, 24.975], [7.842, 5.986, 24.98], [10.609, 7.905, 17.286], [6.4, 9.49, 23.453], [6.319, 7.909, 19.334], [5.801, 4.158, 19.253], [2.592, 2.49, 24.986], [9.931, 7.757, 20.836], [10.0, 0.746, 20.815], [6.132, 5.974, 21.203], [2.594, 9.491, 24.985], [3.645, 2.439, 21.022], [3.738, 7.74, 24.562], [7.515, 0.74, 23.159], [4.985, 4.248, 22.975], [2.265, 0.74, 23.172], [3.401, 7.728, 19.271], [1.152, 2.49, 23.454], [6.135, 2.471, 21.299], [9.84, 4.257, 20.916], [0.875, 5.958, 21.234], [10.284, 9.486, 24.925], [8.989, 7.737, 24.552], [4.638, 4.287, 20.888], [7.842, 2.488, 24.974], [7.837, 9.494, 18.821], [7.368, 6.078, 19.523], [1.151, 9.49, 23.454], [4.889, 7.832, 20.815], [7.515, 4.24, 23.16], [9.143, 6.9, 16.35], [8.078, 5.694, 14.166], [0.923, 0.796, 19.298], [7.512, 7.738, 23.167], [3.738, 4.24, 24.562], [10.284, 5.988, 24.922], [8.988, 4.238, 24.55], [6.051, 9.491, 21.424], [8.81, 6.058, 21.099], [5.035, 5.991, 24.937], [1.922, 0.949, 15.503], [2.592, 5.991, 24.982], [5.602, 3.971, 17.175], [4.416, 4.786, 15.82], [8.858, 9.487, 20.706], [5.037, 9.493, 24.931], [6.398, 5.988, 23.458], [9.841, 6.579, 10.411], [10.235, -0.025, 13.067], [5.052, 0.624, 17.511], [4.316, 9.693, 16.419], [9.826, 4.013, 16.835], [1.614, 2.974, 17.358], [2.889, 2.86, 15.444], [0.558, 4.052, 19.283], [5.577, 9.395, 14.719], [8.398, 4.237, 19.426], [6.996, 10.297, 17.081], [1.686, 9.35, 17.434], [2.795, 3.364, 12.684], [1.219, 5.835, 17.628], [5.186, 6.268, 14.436], [2.212, 2.484, 19.627], [0.444, 0.744, 17.074], [0.36, 8.446, 15.308], [8.353, 5.13, 16.12], [6.945, 5.555, 17.462], [0.848, 7.785, 19.351], [0.934, 2.498, 21.272], [7.523, 3.857, 13.1], [2.193, 9.463, 19.541], [4.243, 2.455, 17.166], [2.423, 9.347, 15.2], [8.639, 7.881, 14.484], [7.044, 3.572, 15.494], [7.399, 2.454, 19.684], [6.344, 8.404, 12.824], [8.727, 0.97, 19.15], [4.028, 7.968, 14.552], [9.512, 9.518, 17.634]]}, "notes_on_the_results": {"known_limit": "Where our DFT code holds a lanthanide's 4f shell in the core, it uses pslibrary's PAW files with an added f projector. That projector was set by agreement with VASP, so a repeat in VASP isn't wholly independent. "}, "run_times": ["melt and quench of 2 cells with the learned potential PET-MAD, 64 runs (177 atoms): 2,281 to 5,021 s each on 4 vCPUs (AMD EPYC, Intel Xeon).", "r²SCAN relaxation in our DFT code, 128 runs (177 atoms): 111 to 1,542 s each on 16 vCPUs (AMD EPYC, Intel Xeon).", "HSE06 single point in our DFT code, 4 runs (177 atoms): 526 to 774 s each on 16 vCPUs (AMD EPYC)."]}